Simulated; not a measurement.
{"formula": "TlGaI4", "space_group": "P2_1/c", "property": "surface energy and band edges", "of": {"face": "(0 0 1)", "termination": "I, with I at 1.90 Å beneath it as cut"}, "method": {"name": "r²SCAN+rVV10 on a slab, with HSE06 for the band edges that are marked so", "program": "dft", "known_error": "In our tests on ten faces, ionisation energies were on average 0.4 eV off in HSE06 and 0.8 in r²SCAN, and up to 1.1 and 1.7 too low (MgO), and seven faces' affinities 0.3 and 0.4 eV off on average, and up to 0.9 and 1.2; the surface energy is untested."}, "notes": ["The cut isn't flat, but goes round some atoms.", "The cut breaks 6.5 Tl–I (3.59 to 3.71 Å) bonds per nm², for the two new faces together.", "The slab is bare and stoichiometric. A learned potential (PET-OMat) chose its cut and starting positions, from which r²SCAN+rVV10 relaxed it, with its middle held. A reconstruction may have been missed.", "The remaining notes are on the crystal's structure and ground state.", "Without spin–orbit coupling, the gap in r²SCAN+rVV10 of a halide of Tl or Pb is typically about 10% too narrow.", "With spin–orbit coupling a gap in r²SCAN+rVV10 is usually too narrow, so it needn't be nearer the real one than the gap without."], "caution": "Some of these results are doubtful; see the notes after them.", "structure": {"cell": {"a": 7.943, "b": 7.779, "c": 15.937, "beta": 96.55}, "sites": [["Tl", "4e", 0.2416, 0.009, 0.1402], ["Ga", "4e", 0.2575, 0.14, 0.8608], ["I", "4e", 0.0786, 0.2311, 0.4696], ["I", "4e", 0.073, 0.1023, 0.7189], ["I", "4e", 0.3621, 0.657, 0.4131], ["I", "4e", 0.4953, 0.1462, 0.3389]], "relaxed_in": "r²SCAN+rVV10", "starting_structure": "a calculated one from the Materials Project", "slab": {"atoms": 48, "thickness_A": 31.7, "surface_cell": {"a": 7.94, "b": 7.78, "gamma": 90.0}}}, "values": {"surface_energy_J_per_m2": 0.17, "ionisation_energy_eV": 6.68, "electron_affinity_eV": 3.86, "ionisation_energy_hse06_eV": 7.02, "electron_affinity_hse06_eV": 3.6, "gap_at_face_eV": 2.82, "tensile_surface_stress_averaged_over_directions_N_per_m": 0.1, "outer_atoms_move_out_from_slab_middle_A": {"I": -0.04}}, "ground_state": {"method": "r²SCAN+rVV10", "program": "dft", "energy_above_hull_meV_per_atom": 0, "magnetic_order": "none"}, "notes_on_the_results": {"notes": ["The values leave out spin–orbit coupling, which takes the crystal's gap from 2.82 to 2.61 eV, and can move both band edges.", "Another cut of this face, which the learned potential puts about as low or lower, wasn't calculated to the end or failed a check.", "The remaining notes are on the crystal's structure and ground state.", "Learned potentials relaxed some other structures of this formula and put them higher, and DFT didn't calculate them, so one may still be lower.", "The ground state's band edges weren't searched for again with spin–orbit coupling, so its gap with that may be too wide."]}, "run_times": {"this_property": ["The learned potential PET-OMat, first guess at the structure, which DFT may not use (24 atoms): 10 s on 4 vCPUs (AMD EPYC).", "The learned potential PET-OMat, screening and relaxations of candidate slabs, 3 runs (at most 128 atoms): from 61 s (1 face) to 11 min (14 faces) on 16 vCPUs, summing to 14 min.", "r²SCAN+rVV10 relaxation in a fixed cell, 2 runs (24 atoms, 9 k-points, cell with vacuum, 6 steps): 1.9 to 6.6 min each on 4 vCPUs.", "r²SCAN+rVV10 relaxation in a fixed cell, 6 runs (cell with vacuum): from 86 s (48 atoms, 9 k-points, 4 steps) to 5.0 min (72 atoms, 6 k-points, 6 steps) on 16 vCPUs (Intel Xeon), summing to 17 min.", "r²SCAN+rVV10 single point, 5 runs (24 atoms): from 21 s to 87 s (both of those: 9 k-points, cell with vacuum) on 4 vCPUs, summing to 3.8 min.", "r²SCAN+rVV10 single point, 9 runs: from 8 s (24 atoms, 18 k-points) to 3.2 min (72 atoms, 6 k-points, cell with vacuum) on 16 vCPUs, summing to 10 min.", "r²SCAN+rVV10 single point with band energies, 5 runs: from 9 s (24 atoms, 12 k-points, bands at 1 k-point) to 15 min (72 atoms, 6 k-points, bands at 17 k-points, cell with vacuum) on 16 vCPUs (Intel Xeon), summing to 24 min.", "r²SCAN+rVV10 single point with band energies (24 atoms, 8 k-points, bands at 1 k-point): 17 s on 4 vCPUs (AMD EPYC).", "HSE06 single point with band energies (24 atoms, 8 k-points, bands at 3 k-points): 46 s on 32 vCPUs (Intel Xeon).", "HSE06 single point, 3 runs (cell with vacuum): from 75 s (24 atoms, 4 k-points) to 4.3 min (48 atoms, 2 k-points) on 16 vCPUs (Intel Xeon), summing to 7.8 min.", "Together these used 21 vCPU-hours.", "These runs were for 4 cuts of its faces together."]}}